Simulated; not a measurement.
{"material": "amorphous SiO₂/largely crystalline HfO₂ with an oxide layer of 50% Be and 50% Cs", "family": "dipole layers between amorphous silica and largely crystalline hafnia", "design": {"dopant": "Cs", "codopant": "Be", "share": 50}, "added_cations_1e14_per_cm2": {"Be": 3.63, "Cs": 3.63}, "method": "Learned potentials made this structure. NEP89 quenched the two films, and PET-MAD relaxed them, and then, with every mass set to 25 u, melted the middle of the stack at 5000 K, held it at 3200 K for 4.5 ps, cooled it to 1400 K in 9 ps and then to 100 K, and relaxed it. r²SCAN at 500 eV (PAW, Γ point, dipole correction) then relaxed it for up to 12 steps, towards 0.12 eV/Å. Atoms tagged 0 stayed where the potentials put them, and those tagged 2 moved as one body. The undoped stacks' and crystalline oxides' values were calculated beforehand in the DFT code, with the same PAW files. A threshold shift is the vacuum step of a blank, which is the same stack with a layer of HfO₂, less this stack's.", "check_against_measurements": "This method missed its check: for six elements, differences between mean shifts were 0.32 V off, where 0.25 was allowed and predicting no change gives 0.44. That supports a large change's direction, and not its size. The other quantities are unchecked. No measured shift was compared for Be. No measured shift was compared for Cs.", "limits": "There is no silicon channel, gate metal or fixed charge, and the layer was put at the interface by hand. The potentials have no explicit long-range electrostatics. PET-MAD's energies favour large dipoles more than r²SCAN's do, so it probably exaggerates differences between layers. The slab's free faces can set its gap. The melt's height is fixed by an assumed volume for each oxide, which the added thickness mostly repeats.", "note": "This is one small glass. Its step scatters from glass to glass by 0.6 to 1.2 V, depending on the layer, so only the mean of many is a prediction. A state's shares are as the DFT code divides it among the atoms, and another division would give other shares.", "zero_of_the_shifts": "The blank only adds HfO₂ to HfO₂, which should shift nothing, yet its vacuum step lies 0.26 ± 0.05 V from that of the stack with no layer, for an unknown cause. So the zero of these shifts is unsure by about that much, and those from the blank were mostly more negative than the measured ones.", "threshold_shift_of_all_cells_V": {"mean": -1.373, "standard_error": 0.101, "cells": 124, "mean_from_the_stack_with_no_layer": -1.105}, "r2SCAN": {"vacuum_step_hafnia_less_silica_eV": -0.431, "slab_gap_eV": 4.207, "highest_filled_state_shares": {"Si": 0.06, "O": 0.92, "Hf": 0.0, "Cs": 0.03, "Be": 0.0}, "lowest_empty_state_shares": {"Si": 0.01, "O": 0.57, "Hf": 0.33, "Cs": 0.08, "Be": 0.02}, "threshold_shift_V": -1.042, "largest_force_left_eV_per_angstrom": 0.084, "dopants": {"Be": {"effective_coordination_number": 3.01, "oxygen_bond_angstrom": 1.56, "share_of_its_oxygens_on_Si": 0.38, "share_of_its_oxygens_on_Hf": 0.62}, "Cs": {"effective_coordination_number": 7.38, "oxygen_bond_angstrom": 3.252, "share_of_its_oxygens_on_Si": 0.64, "share_of_its_oxygens_on_Hf": 0.36}}, "Si_O_Si_bridges": 45, "oxygens_on_one_Si": 6, "O_O_bonds": 0}, "structure_from_the_learned_potentials": {"cell_angstrom": [10.5, 10.5, 29.0], "elements": "Si Si O O O O O Si O O Si O O O Si O O O Si O O Si Si O O O O Si O O O O Si O Si O Si O Si O O O O O Si O Si Si Si O O Si Si O O O O O O Si O O O O O Si O Si Si O Si O O O O Hf O Hf Hf Hf O O O O O O Hf Hf Hf O O O Hf Hf Hf O O O O O Hf O O O O Hf Hf O O Hf O Hf O O O Hf Hf O O O Hf Hf O O Hf O Hf Hf O Hf O Hf O O O O O O O O O O O O Cs O Cs O Cs Be O O Be Be Cs O Be O", "tags": "00011101010000001100100100011011000111101101111110000000010110110001011022212212211211211212211211212222111122221212121212111122212211111111222211111111111111", "positions_angstrom": [[7.484, 8.54, 6.194], [7.099, 0.85, 6.182], [1.597, 6.34, 5.851], [5.693, 1.188, 12.161], [5.478, 5.21, 12.106], [6.478, 9.54, 13.404], [4.735, 9.194, 8.86], [1.979, 9.976, 11.366], [6.748, 2.186, 5.316], [1.107, 0.458, 10.411], [2.865, 2.581, 6.318], [6.34, 3.605, 7.426], [8.898, 7.745, 6.24], [1.711, 3.65, 5.882], [1.023, 4.974, 6.493], [5.766, 0.5, 7.082], [2.918, 5.408, 11.999], [8.482, 4.139, 11.934], [5.43, 6.338, 5.957], [4.28, 2.982, 5.678], [7.902, 2.369, 10.056], [6.027, 9.98, 8.332], [9.657, 0.68, 8.012], [10.147, 2.204, 11.559], [5.428, 6.012, 7.572], [2.886, 7.628, 7.808], [1.308, 4.886, 8.095], [4.2, 4.489, 11.589], [0.932, 6.142, 10.501], [9.919, 5.189, 6.301], [6.56, 0.207, 9.638], [0.607, 4.342, 12.493], [6.574, 5.019, 8.209], [10.076, 2.051, 8.807], [5.82, 3.424, 5.885], [1.722, 2.988, 10.103], [6.941, 0.464, 12.904], [3.88, 2.995, 12.29], [1.352, 5.674, 12.01], [6.456, 7.503, 5.527], [4.022, 1.602, 10.082], [9.54, 4.621, 9.605], [7.07, 8.876, 7.742], [0.929, 6.783, 13.032], [8.207, 3.939, 10.324], [6.887, 4.725, 9.772], [9.821, 3.425, 12.596], [4.206, 1.515, 11.696], [7.957, 0.749, 10.206], [3.097, 2.569, 7.918], [2.08, 8.963, 5.722], [1.762, 10.338, 6.552], [2.645, 7.499, 6.203], [8.332, 1.097, 7.202], [2.472, 10.2, 7.996], [7.482, 9.965, 5.382], [10.321, 6.966, 8.252], [2.608, 8.888, 10.278], [4.007, 6.961, 5.514], [0.291, 5.61, 9.151], [1.189, 9.31, 12.573], [2.395, 1.121, 5.798], [9.087, 10.383, 9.336], [4.03, 4.202, 9.948], [0.201, 0.15, 6.882], [9.241, 6.435, 7.13], [7.943, 5.784, 7.822], [0.504, 1.94, 10.199], [3.154, 8.936, 8.73], [8.088, 0.266, 11.732], [3.226, 2.883, 9.468], [5.884, 4.93, 5.229], [5.532, 4.221, 21.754], [5.534, 7.722, 21.748], [8.059, 0.728, 21.948], [10.499, 3.01, 19.576], [8.056, 7.726, 21.945], [4.275, 0.721, 23.331], [5.72, 0.712, 19.619], [9.525, 4.224, 23.343], [2.805, 7.718, 21.938], [6.181, 2.602, 19.912], [3.84, 0.584, 19.207], [0.284, 0.734, 21.75], [8.129, 7.856, 14.455], [0.256, 2.26, 17.689], [4.276, 4.22, 23.337], [10.071, 3.92, 16.442], [5.171, 7.132, 16.939], [5.565, 2.474, 23.711], [8.958, 5.582, 16.281], [0.281, 4.222, 21.76], [9.525, 7.725, 23.332], [8.087, 5.779, 18.261], [9.026, 0.937, 17.8], [3.126, 2.467, 23.766], [8.832, 7.322, 19.335], [9.699, 4.516, 18.458], [0.317, 9.476, 23.694], [7.459, 7.402, 17.187], [1.693, 9.472, 22.227], [0.283, 7.72, 21.75], [2.809, 0.725, 21.941], [3.126, 9.47, 23.752], [5.375, 8.183, 18.669], [9.305, 7.812, 15.96], [5.534, 4.511, 19.607], [3.752, 6.363, 15.679], [8.375, 5.98, 23.765], [9.528, 0.726, 23.335], [5.536, 0.732, 21.752], [1.689, 2.472, 22.24], [0.361, 7.476, 17.586], [5.564, 9.473, 23.699], [4.081, 5.768, 19.768], [6.941, 5.974, 22.237], [3.516, 7.622, 19.714], [8.056, 4.225, 21.957], [1.667, 6.663, 19.967], [3.126, 5.974, 23.763], [0.24, 8.086, 19.499], [6.944, 9.476, 22.235], [1.739, 2.138, 20.11], [7.061, 5.598, 20.076], [7.651, 8.915, 18.568], [8.943, 1.947, 19.548], [4.274, 7.719, 23.327], [1.689, 5.969, 22.239], [8.378, 9.475, 23.763], [1.899, 6.741, 16.317], [0.315, 5.976, 23.711], [6.941, 2.476, 22.242], [3.111, 7.657, 17.736], [8.595, 2.334, 16.324], [6.791, 9.597, 20.23], [7.014, 0.398, 18.056], [9.521, 9.779, 19.084], [6.104, 5.178, 17.713], [1.899, 9.458, 20.065], [0.772, 8.065, 15.126], [8.377, 2.474, 23.771], [5.565, 5.973, 23.703], [0.317, 2.471, 23.714], [2.805, 4.221, 21.954], [6.071, 4.176, 14.612], [8.864, 9.612, 16.695], [8.393, 7.609, 11.461], [3.181, 0.323, 12.135], [4.259, 7.785, 12.882], [6.802, 8.648, 14.596], [5.644, 8.428, 15.598], [9.606, 3.096, 14.181], [8.537, 2.112, 14.81], [2.511, 0.659, 20.027], [3.327, 10.49, 16.325], [7.49, 1.428, 14.041], [0.93, 8.171, 13.544], [1.246, 4.89, 16.212]]}, "structure_after_r2SCAN": {"cell_angstrom": [10.5, 10.5, 29.0], "elements": "Si Si O O O O O Si O O Si O O O Si O O O Si O O Si Si O O O O Si O O O O Si O Si O Si O Si O O O O O Si O Si Si Si O O Si Si O O O O O O Si O O O O O Si O Si Si O Si O O O O Hf O Hf Hf Hf O O O O O O Hf Hf Hf O O O Hf Hf Hf O O O O O Hf O O O O Hf Hf O O Hf O Hf O O O Hf Hf O O O Hf Hf O O Hf O Hf Hf O Hf O Hf O O O O O O O O O O O O Cs O Cs O Cs Be O O Be Be Cs O Be O", "tags": "00011101010000001100100100011011000111101101111110000000010110110001011022212212211211211212211211212222111122221212121212111122212211111111222211111111111111", "positions_angstrom": [[7.484, 8.54, 6.194], [7.099, 0.85, 6.182], [1.597, 6.34, 5.851], [5.73, 1.218, 12.173], [5.514, 5.251, 12.055], [6.55, 9.585, 13.414], [4.735, 9.194, 8.86], [2.009, 10.005, 11.358], [6.748, 2.186, 5.316], [1.115, 0.461, 10.397], [2.865, 2.581, 6.318], [6.34, 3.605, 7.426], [8.898, 7.745, 6.24], [1.711, 3.65, 5.882], [1.023, 4.974, 6.493], [5.766, 0.5, 7.082], [2.95, 5.452, 12.003], [8.498, 4.148, 11.918], [5.43, 6.338, 5.957], [4.28, 2.982, 5.678], [7.903, 2.378, 10.042], [6.027, 9.98, 8.332], [9.657, 0.68, 8.012], [10.172, 2.225, 11.544], [5.428, 6.012, 7.572], [2.886, 7.628, 7.808], [1.308, 4.886, 8.095], [4.223, 4.532, 11.568], [0.981, 6.163, 10.461], [9.919, 5.189, 6.301], [6.571, 0.202, 9.636], [0.634, 4.385, 12.433], [6.574, 5.019, 8.209], [10.076, 2.051, 8.807], [5.82, 3.424, 5.885], [1.746, 2.985, 10.095], [6.993, 0.513, 12.915], [3.914, 3.032, 12.257], [1.383, 5.721, 11.979], [6.456, 7.503, 5.527], [4.093, 1.65, 10.058], [9.554, 4.624, 9.6], [7.07, 8.876, 7.742], [0.916, 6.849, 12.955], [8.215, 3.947, 10.315], [6.892, 4.724, 9.765], [9.857, 3.461, 12.566], [4.258, 1.552, 11.672], [7.964, 0.761, 10.199], [3.097, 2.569, 7.918], [2.08, 8.963, 5.722], [1.762, 10.338, 6.552], [2.645, 7.499, 6.203], [8.332, 1.097, 7.202], [2.472, 10.2, 7.996], [7.482, 9.965, 5.382], [10.321, 6.966, 8.252], [2.614, 8.895, 10.277], [4.007, 6.961, 5.514], [0.295, 5.615, 9.146], [1.236, 9.368, 12.587], [2.395, 1.121, 5.798], [9.088, 10.383, 9.329], [4.026, 4.25, 9.925], [0.201, 0.15, 6.882], [9.241, 6.435, 7.13], [7.943, 5.784, 7.822], [0.523, 1.945, 10.189], [3.154, 8.936, 8.73], [8.118, 0.295, 11.724], [3.249, 2.908, 9.462], [5.884, 4.93, 5.229], [5.636, 4.345, 21.729], [5.638, 7.846, 21.723], [8.164, 0.852, 21.923], [10.615, 3.084, 19.551], [8.161, 7.85, 21.92], [4.379, 0.845, 23.306], [5.84, 0.825, 19.599], [9.629, 4.348, 23.318], [2.909, 7.842, 21.914], [6.302, 2.715, 19.887], [3.963, 0.688, 19.187], [0.389, 0.858, 21.725], [8.267, 7.936, 14.43], [0.366, 2.345, 17.665], [4.381, 4.343, 23.312], [10.167, 4.003, 16.452], [5.265, 7.185, 16.956], [5.669, 2.597, 23.686], [9.082, 5.677, 16.266], [0.385, 4.345, 21.735], [9.63, 7.848, 23.307], [8.2, 5.879, 18.262], [9.136, 1.016, 17.777], [3.23, 2.591, 23.741], [8.948, 7.415, 19.328], [9.791, 4.598, 18.446], [0.421, 9.6, 23.669], [7.59, 7.492, 17.174], [1.798, 9.596, 22.202], [0.387, 7.844, 21.725], [2.913, 0.848, 21.916], [3.231, 9.593, 23.727], [5.5, 8.293, 18.648], [9.428, 7.885, 15.955], [5.64, 4.616, 19.589], [3.857, 6.38, 15.696], [8.48, 6.103, 23.74], [9.633, 0.849, 23.31], [5.64, 0.855, 21.727], [1.794, 2.595, 22.215], [0.47, 7.562, 17.574], [5.669, 9.596, 23.674], [4.208, 5.89, 19.775], [7.046, 6.098, 22.212], [3.635, 7.736, 19.718], [8.161, 4.349, 21.932], [1.788, 6.784, 19.939], [3.231, 6.098, 23.738], [0.34, 8.195, 19.49], [7.048, 9.6, 22.21], [1.86, 2.235, 20.077], [7.164, 5.706, 20.052], [7.751, 9.006, 18.56], [9.054, 2.032, 19.519], [4.378, 7.843, 23.302], [1.793, 6.093, 22.214], [8.482, 9.599, 23.738], [2.014, 6.784, 16.345], [0.42, 6.1, 23.686], [7.045, 2.599, 22.217], [3.245, 7.73, 17.721], [8.685, 2.425, 16.303], [6.913, 9.716, 20.209], [7.137, 0.489, 18.036], [9.642, 9.876, 19.049], [6.203, 5.279, 17.697], [2.014, 9.582, 20.04], [0.918, 8.086, 15.107], [8.482, 2.598, 23.746], [5.669, 6.097, 23.678], [0.421, 2.595, 23.689], [2.91, 4.344, 21.929], [6.283, 4.381, 14.568], [9.003, 9.699, 16.657], [8.475, 7.65, 11.511], [3.223, 0.365, 12.086], [4.319, 7.821, 12.941], [6.918, 8.688, 14.593], [5.756, 8.425, 15.568], [9.672, 3.144, 14.143], [8.599, 2.201, 14.8], [2.633, 0.772, 20.01], [3.416, 10.621, 16.294], [7.55, 1.5, 14.028], [1.001, 8.209, 13.542], [1.367, 4.924, 16.228]]}, "run_times": ["melt and quench of 2 cells with the learned potential PET-MAD, 64 runs (158 atoms): 2,095 to 4,221 s each on 4 vCPUs (AMD EPYC, Intel Xeon).", "r²SCAN relaxation, 125 runs (158 atoms): 93 to 1,151 s each on 16 vCPUs (AMD EPYC, Intel Xeon).", "HSE06 single point, 4 runs (158 atoms): 336 to 896 s each on 16 vCPUs (AMD EPYC, Intel Xeon)."]}